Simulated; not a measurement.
{"formula": "BaPt(PO4)2", "space_group": "C2/m", "property": "lattice thermal conductivity", "of": {"temperature_K": 300}, "method": {"name": "the phonons' Boltzmann equation with three-phonon, four-phonon and isotope scattering, and wave-like tunnelling between branches, on forces from r²SCAN", "program": "The DFT code, and phono3py 4.13, with our own scripts for the force constants, the four-phonon rates and the isotopes' scattering", "known_error": "In our test of r²SCAN near 300 K on 44 crystals that are bonded in three dimensions, it lay typically 13% above single crystals' measured values and 50% above polycrystals', and one in ten was off by a factor of 2. Our first tests had four-phonon rates from the quartic constants alone. With this record's method, on r²SCAN's or r²SCAN+rVV10's forces from the DFT code, 68 crystals' conductivities near 300 K lay a median of 12% above their measured values, and missed them by a factor of 1.3 on average. Most of those have no molecular ion."}, "notes": ["The crystal is taken as perfectly ordered, and any mixing of its elements on one kind of site, as in a solid solution, would usually lower the conductivity, and greatly if their masses differ widely.", "The conductivity is a mean over directions, for the perfect lattice as it is at 0 K, whether or not that survives to this temperature.", "The force constants were fitted to the forces in 118 randomly displaced supercells, with Born charges found by perturbation theory with r²SCAN.", "The strongest bonds set the cubic forces' share, which says little of a loosely held atom.", "The carriers' medians are weighted by the heat that each mode carries, and that of the free path needn't be the product of the other two. These medians follow whichever modes still carry the heat, so more scattering can raise them.", "The carriers' speed along a direction is only its part that way, and the figures that name no direction are of the mean.", "Branches are counted from the lowest at each wavevector.", "The phonons' mesh has 630 wavevectors, and a listed mode's share of the heat is that of all its equivalent wavevectors together. The modes nearest Γ also stand for the longer waves that the mesh misses, so their shares, and those of the lowest frequencies, depend on the mesh.", "Tunnelling between branches is in the conductivity, and is left out of the shares of the heat and of the medians.", "An element's sites are numbered in the order in which the structure lists them.", "Wavevectors q are in the reciprocal axes of the conventional cell.", "The values leave out spin–orbit coupling.", "The remaining notes are on the crystal's structure and ground state.", "In our tests on compounds of Rh, Ir, Pd, Pt or Au with oxygen or a halogen, the gap in r²SCAN was typically 30 to 50% narrower than HSE06's, which may itself be too wide."], "structure": {"cell": {"a": 8, "b": 5.206, "c": 7.832, "beta": 95.35}, "sites": [["Ba", "2a", 0, 0, 0], ["Pt", "2c", 0, 0, 0.5], ["P", "4i", 0.3742, 0, 0.6984], ["O", "4i", 0.2476, 0, 0.5405], ["O", "4i", 0.3147, 0, 0.8761], ["O", "8j", 0.0109, 0.2572, 0.311]], "relaxed_in": "r²SCAN", "starting_structure": "a calculated one, made by putting other elements into a structure from the Materials Project or the Crystallography Open Database and relaxing it with the learned potential PET-OMat"}, "values": {"conductivity_W_per_m_K": 3.0, "conductivity_by_axis_W_per_m_K": {"a": 2.6, "b": 4.3, "c": 2.1}, "principal_conductivities_W_per_m_K": [1.9, 2.8, 4.3], "isotopically_pure_conductivity_W_per_m_K": 3.0, "conductivity_in_100_nm_grains_W_per_m_K": 2.4, "conductivity_by_axis_within_one_100_nm_grain_W_per_m_K": {"a": 2.0, "b": 3.6, "c": 1.5}, "frequency_below_which_heat_is_carried_in_100_nm_grains_cm-1": {"50%": 84, "90%": 289}, "percent_of_heat_by_the_lowest_three_branches_in_100_nm_grains": 47, "lattice_thermal_diffusivity_mm2_per_s": 1.5, "isochoric_heat_capacity_MJ_per_m3_K": 2.03, "heat_carriers": {"median_free_path_nm": 7.5, "median_speed_km_per_s": 2.5, "median_lifetime_ps": 3.2, "percent_of_heat_capacity_that_carries_half_the_heat": 2.4}, "heat_carriers_along_the_best_direction": {"median_speed_km_per_s": 2.2, "median_lifetime_ps": 2.2, "percent_of_heat_capacity_that_carries_half_the_heat": 2.5}, "heat_carriers_along_the_worst_direction": {"median_speed_km_per_s": 1.6, "median_lifetime_ps": 3.9, "percent_of_heat_capacity_that_carries_half_the_heat": 0.85}, "frequency_below_which_heat_is_carried_cm-1": {"50%": 63, "90%": 266}, "percent_of_heat_by_frequency_cm-1": {"0 to 50": 38, "50 to 100": 27, "100 to 150": 11, "150 to 200": 6, "200 to 250": 5, "250 to 300": 5, "300 to 350": 1, "350 to 400": 1, "400 to 450": 1, "over 450": 5}, "percent_of_heat_by_branch": {"1": 10, "2": 24, "3": 23, "4": 7, "5": 8, "6": 3, "7 to 36": 25}, "modes_that_carry_the_most_heat": [{"branch": 3, "at": "q = (0, 0, 1/7)", "equivalent_wavevectors": 2, "frequency_cm-1": 31, "speed_km_per_s": 5.1, "lifetime_ps": 40, "percent_of_heat": 4.6}, {"branch": 3, "at": "q = (0, 1/9, 0)", "equivalent_wavevectors": 2, "frequency_cm-1": 44, "speed_km_per_s": 5.8, "lifetime_ps": 24, "percent_of_heat": 4.5}, {"branch": 3, "at": "q = (1/5, 1/9, 0)", "equivalent_wavevectors": 4, "frequency_cm-1": 54, "speed_km_per_s": 5.0, "lifetime_ps": 16, "percent_of_heat": 3.9}, {"branch": 2, "at": "q = (1/5, 0, 0)", "equivalent_wavevectors": 2, "frequency_cm-1": 21, "speed_km_per_s": 2.6, "lifetime_ps": 77, "percent_of_heat": 3.5}, {"branch": 3, "at": "q = (1/5, 0, 0)", "equivalent_wavevectors": 2, "frequency_cm-1": 37, "speed_km_per_s": 4.3, "lifetime_ps": 20, "percent_of_heat": 2.5}, {"branch": 2, "at": "q = (1/5, 0, −1/7)", "equivalent_wavevectors": 2, "frequency_cm-1": 29, "speed_km_per_s": 2.8, "lifetime_ps": 43, "percent_of_heat": 1.9}, {"branch": 2, "at": "q = (1/5, 1/9, 0)", "equivalent_wavevectors": 4, "frequency_cm-1": 33, "speed_km_per_s": 2.8, "lifetime_ps": 22, "percent_of_heat": 1.7}, {"branch": 2, "at": "q = (0, 1/9, 1/7)", "equivalent_wavevectors": 4, "frequency_cm-1": 26, "speed_km_per_s": 2.6, "lifetime_ps": 25, "percent_of_heat": 1.6}], "heat_capacity_weighted_anharmonic_linewidth_percent_of_frequency": 2.5, "cubic_forces_at_classical_thermal_displacements_percent_of_harmonic": 13, "four_phonon_percent_of_heat_carrying_phonons_scattering": 13, "tunnelling_percent_of_conductivity": 7}, "ground_state": {"method": "r²SCAN", "program": "dft", "energy_above_hull_meV_per_atom": 0, "magnetic_order": "none"}, "notes_on_the_results": {"notes": ["The isotopes' scattering is by Tamura's formula, with each atom's density of modes from our own sum over 27,777 wavevectors, in place of phono3py's widths.", "The four-phonon rates are our own sum of the golden rule. Beside the quartic constants, their amplitude has the cubic ones in second order, which cancel much of the quartic term where stiff bonds swing.", "Resonances, which the three-phonon rates already count, are subtracted from the four-phonon ones, and a rate that then falls below zero is set to zero.", "The direction of the lowest principal value lies 23° from the normal to a and b.", "The conductivity would be 15% higher without four-phonon scattering, and 3% lower in the relaxation-time approximation.", "Our own correction for the longest sound waves, which phono3py's mesh samples poorly, gives 12% of the conductivity.", "The grains' walls are taken to scatter every phonon. The conductivity in grains includes 0.22 W/(m K) of tunnelling, which was calculated again with the walls' scattering added to the modes' widths. The values by axis within one grain include tunnelling.", "Tunnelling isn't calculated again for the mean values without four-phonon scattering and with one isotope of each element, but is held at 0.22 W/(m K).", "By the fitted force constants, the lowest optical mode at Γ is 66 cm⁻¹, moving the atoms mostly along a, with 72% of its kinetic energy on Ba and 17% on Pt; and the lowest mode of the waves that double the cell, at q = (0, 0, 1/2), is 25 cm⁻¹, moving the atoms mostly along b, with 70% of its kinetic energy on Ba and 30% on O (24% on O3). Under 40 cm⁻¹ the fit can be off by tens of cm⁻¹, and can hide a weak instability. A mode can be low because its atoms are heavy, so these shares needn't show which atom is held most loosely.", "A separate calculation of its harmonic spectrum, by frozen waves, found no imaginary mode at its own wavevectors."]}, "run_times": {"this_property": ["Drawing of randomly displaced supercells: 2 s on 4 vCPUs (AMD EPYC).", "r²SCAN single point, 82 runs: from 12 s (36 atoms, 2×2×2 k-mesh) to 39 s (48 atoms, 2×2×2 k-mesh) on 4 vCPUs (AMD EPYC), summing to 28 min.", "r²SCAN single point, 40 runs (60 atoms): from 7 s (6 k-points) to 15 s (2×2×2 k-mesh) on 16 vCPUs (AMD EPYC), summing to 6.4 min.", "r²SCAN DFPT permittivity and Born charges with their ground state (12 atoms, 96 k-points, further k-points of its own for the field's response): 13 s on 16 vCPUs (AMD EPYC).", "phono3py and our own script, phonon Boltzmann transport with three-phonon scattering and randomly sampled four-phonon processes, after a fit of force constants to given forces (12 atoms, 630 three-phonon q-points): 15 min on 16 vCPUs (AMD EPYC).", "Together these used 7.7 vCPU-hours."]}}